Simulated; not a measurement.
{"formula": "C24H24MnN6O10", "space_group": "P-1", "property": "effective masses", "method": {"name": "r²SCAN+rVV10 without spin–orbit coupling or phonons, as the bare bands' conductivity masses, averaged over each edge's carriers at 300 K", "program": "The DFT code and BoltzTraP2 26.3.1"}, "notes": ["A carrier's mass is the harmonic mean over directions.", "The distance to the next band is the least at one k-point, among the states within 0.1 eV of the edge.", "A density-of-states mass is that of one band with both spins which would hold as many carriers.", "The moments are held in their order, which a real crystal may have lost at 300 K. Another order, even of nearly the same energy, can halve or double a heavy mass.", "Values are capped at 50 mₑ. A heavier mass is only rough, and the interpolation's noise can make it far too light.", "Coordinates of k are in the reciprocal axes of the conventional cell.", "The remaining notes are on the crystal's structure and ground state.", "Without a U, the gap in r²SCAN+rVV10 of a compound with moments on an open d shell can be several times too narrow.", "r²SCAN+rVV10 can choose the wrong magnetic order, or give one to a crystal that really has none."], "caution": "Some of these results are doubtful; see the notes after them.", "values": {"electron_mass_mₑ": 3.1, "electron_masses_by_direction_mₑ": {"at 9° from [011]": 1.6, "at 5° from [01−1]": 3.8, "at 6° from the normal to the bc plane": 12}, "electron_density_of_states_mass_mₑ": 2.2, "effective_density_of_conduction_states_at_300_K_per_cm3": 8e+19, "conduction_bottom_at": "zone-boundary point k = (0.5, 0, 0)", "distance_to_the_next_conduction_band_of_its_spin_eV": 0.1, "distance_to_the_conduction_bottom_of_the_other_spin_eV": 0.1, "hole_mass_mₑ": "over 50", "hole_masses_by_direction_mₑ": {"at 11° from a": "over 50", "at 22° from [10−1]": "over 50", "at 15° from the normal to the ac plane": "over 50"}, "hole_density_of_states_mass_mₑ": 14, "effective_density_of_valence_states_at_300_K_per_cm3": 1.3e+21, "valence_top_at": "zone-boundary point k = (0.5, 0, 0)", "distance_to_the_next_valence_band_of_its_spin_eV": 0.61, "distance_to_the_valence_top_of_the_other_spin_eV": 1.88}, "structure": {"cell": {"a": 7.311, "b": 8.94, "c": 10.068, "alpha": 74.75, "beta": 71.91, "gamma": 81.34}, "sites": [["N", "2i", 0.0759, 0.848, 0.8467], ["N", "2i", 0.2304, 0.5439, 0.5696], ["N", "2i", 0.3452, 0.1953, 0.8229], ["H", "2i", 0.0469, 0.0251, 0.674], ["H", "2i", 0.1146, 0.6547, 1.0031], ["H", "2i", 0.1317, 0.8586, 0.4996], ["H", "2i", 0.164, 0.7886, 0.2071], ["H", "2i", 0.2019, 0.4718, 0.8434], ["H", "2i", 0.2924, 0.4402, 0.6134], ["H", "2i", 0.2854, 0.5795, 0.16], ["H", "2i", 0.2828, 0.2496, 0.5568], ["H", "2i", 0.3349, 0.8788, 0.094], ["H", "2i", 0.3963, 0.3676, 0.03], ["H", "2i", 0.3985, 0.0415, 0.4266], ["H", "2i", 0.4523, 0.0989, 0.1634], ["Mn", "1a", 0, 0, 0], ["C", "2i", 0.0815, 0.9012, 0.708], ["C", "2i", 0.1196, 0.6954, 0.8908], ["C", "2i", 0.1291, 0.8086, 0.6099], ["C", "2i", 0.1688, 0.5938, 0.8015], ["C", "2i", 0.1749, 0.6495, 0.6567], ["C", "2i", 0.2055, 0.5628, 0.4369], ["C", "2i", 0.279, 0.4304, 0.3662], ["C", "2i", 0.3094, 0.4612, 0.2178], ["C", "2i", 0.3121, 0.2781, 0.4412], ["C", "2i", 0.3718, 0.3426, 0.1454], ["C", "2i", 0.3754, 0.1598, 0.3678], ["C", "2i", 0.4049, 0.1913, 0.2203], ["O", "2i", 0.1242, 0.6821, 0.3801], ["O", "2i", 0.1734, 0.1834, 0.8252], ["O", "2i", 0.2025, 0.8557, 0.1101], ["O", "2i", 0.4082, 0.1148, 0.9231], ["O", "2i", 0.4466, 0.2877, 0.7216]], "relaxed_in": "r²SCAN+rVV10", "starting_structure": "a measured one from the Crystallography Open Database"}, "ground_state": {"method": "r²SCAN+rVV10", "program": "dft", "energy_above_hull_meV_per_atom": 302, "magnetic_order": "ferromagnetic", "kind_of_order_is_decided_in_this_method": false}, "notes_on_the_results": {"notes": ["Holes, whose edge lies at the zone-boundary point k = (0.5, 0, 0): 390 mₑ at 11° from a, 590 at 22° from [10−1] and 1300 at 15° from the normal to the ac plane, with a harmonic mean of 600. Their density-of-states mass, that of one band with both spins which would hold as many carriers as all their valleys do, is 14.1 mₑ. At the edge's own wavevector, the next band of its spin lies 0.62 eV lower. Among the states within 0.1 eV of the edge, that vertical distance falls to about 0.61 eV. The other spin's edge lies about 1.88 eV lower.", "The gap of these bands, 1.65 eV, is well under HSE06's, 3.32, so their edges may be other states than the real ones, or have other shapes.", "The remaining notes are on the crystal's structure and ground state.", "Its volume ends 6% smaller than in the measured structure from which it began. The calculation leaves out thermal and zero-point expansion.", "The magnetic order is undecided, since the lowest states are too close to rank with confidence. The spins lie 7.3 Å or more apart and hardly couple, so they would be paramagnetic at all but the lowest temperatures."], "on_the_method": {"known_error": "We have no test on magnets or on crystals of molecules or on bands as narrow as its electrons' and holes', whose masses depend strongly on the functional, and whose real carriers often hop as small polarons."}}, "run_times": {"this_property": ["r²SCAN+rVV10 single point with band energies, 6 runs (65 atoms, 90 k-points, spin-polarised): from 51 s (bands at 1 k-point) to 4.0 min (bands at 241 k-points) on 16 vCPUs, summing to 11 min.", "BoltzTraP2, band interpolation and Boltzmann transport (65 atoms, 8 bands, 546 irreducible k-points): 6 s on 4 vCPUs (AMD EPYC).", "Together these used 2.9 vCPU-hours."]}}